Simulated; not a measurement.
{"formula": "MnTi(PO4)2", "space_group": "R3", "property": "orbital make-up of the electronic states", "method": {"name": "r²SCAN+U (U = 1.7 eV on Mn and 1.4 eV on Ti), with Löwdin's projections of the states", "program": "our DFT code", "known_error": "In our tests on eleven compounds of Cr to Ni, VASP's U, which acts on other orbitals than our DFT code's, gave the d states 1 to 9 points more of the valence edge, in one made the lowest empty state another band's, and moved the d states' centre up by up to 0.4 eV and the anion's p down by up to 0.6 in the five where those were compared, while another choice of orbitals often changes a share by 10 to 60% of itself."}, "notes": ["Our DFT code projects the states on free atoms' orbitals, made orthogonal by Löwdin's method, and our own script averages over energy, so counts and shares are approximate.", "A shell's centre is the mean energy of the middle 80% of its filled states, over all its element's atoms, and its marks are the means around their 10% and 90% points. Its count includes its share of the bonds, so a formally empty shell has one too.", "What a shell has below the lowest energy that is counted, as in the 2s bands of N, O and F, is left out, so its count can be short.", "Energies are from the valence-band top, and states are counted down to −12 eV. A shell may have gaps between its marks, so its centre is a mean and needn't be a level. Weight in a distant band can pull a mark far out, and the centre too.", "The U lowers the filled states of the shell that it acts on and raises the empty ones, so these figures depend on its size.", "The shares of the highest filled and the lowest empty state are means over any states that are degenerate with them. Those within 0.3 eV can differ, since a flatter band nearby can outweigh that state.", "The rest of the states lies in shells that aren't named, such as most elements' outer s, or in no orbital, as between the atoms. Most metals' empty p shells aren't projected on, so their neighbours' counts and shares take in part of that weight.", "The remaining notes are on the crystal's structure and ground state.", "In our tests on oxides of divalent Mn or Ni, the gap in r²SCAN with a U was mostly too narrow, by up to 1.8 eV.", "r²SCAN+U can choose the wrong magnetic order, or give one to a crystal that really has none."], "caution": "The crystal's structure or ground state is in some doubt; see the notes after the results.", "structure": {"cell": {"a": 8.612, "c": 20.984}, "sites": [["Mn", "3a", 0, 0, 0], ["Mn", "3a", 0, 0, 0.142], ["Mn", "3a", 0, 0, 0.498], ["Ti", "3a", 0, 0, 0.349], ["Ti", "3a", 0, 0, 0.6437], ["Ti", "3a", 0, 0, 0.8526], ["P", "9b", 0.0351, 0.3673, 0.9118], ["P", "9b", 0.0454, 0.6735, 0.413], ["O", "9b", 0.0124, 0.2201, 0.1837], ["O", "9b", 0.0262, 0.1838, 0.919], ["O", "9b", 0.0192, 0.8382, 0.4186], ["O", "9b", 0.1458, 0.4789, 0.9704], ["O", "9b", 0.1456, 0.6717, 0.4739], ["O", "9b", 0.1691, 0.7027, 0.3562], ["O", "9b", 0.1638, 0.7, 0.7352], ["O", "9b", 0.1571, 0.4946, 0.2472]], "relaxed_in": "r²SCAN+U (U = 1.7 eV on Mn and 1.4 eV on Ti)", "starting_structure": "a calculated one from the Materials Project"}, "values": {"filled_shells": {"Mn 3d": {"electrons_per_atom": 5.1, "centre_eV": -2.89, "lower_mark_eV": -5.6, "upper_mark_eV": -0.7}, "Ti 3d": {"electrons_per_atom": 1.9, "centre_eV": -5.84, "lower_mark_eV": -9.1, "upper_mark_eV": -3.0}, "P 3p": {"electrons_per_atom": 1.0, "centre_eV": -6.99, "lower_mark_eV": -8.3, "upper_mark_eV": -4.1}, "O 2p": {"electrons_per_atom": 5.0, "centre_eV": -4.78, "lower_mark_eV": -8.4, "upper_mark_eV": -2.3}}, "shares_within_0.3_eV_of_the_valence_band_top_percent": {"Mn 3d": 64, "O 2p": 28, "P 3p": 1, "Ti 3d": 1, "the rest": 6}, "shares_within_0.3_eV_of_the_conduction_band_bottom_percent": {"Ti 3d": 82, "O 2p": 12, "P 3p": 2, "the rest": 4}, "shares_of_the_highest_filled_state_percent": {"Mn 3d": 64, "O 2p": 29, "P 3p": 1, "the rest": 5}, "shares_of_the_lowest_empty_state_percent": {"Ti 3d": 85, "O 2p": 8, "P 3p": 1, "the rest": 6}, "other_spins_edge_below_the_valence_band_top_eV": 1.27, "other_spins_edge_above_the_conduction_band_bottom_eV": 0.0, "top_and_bottom_have_opposite_spins": false}, "ground_state": {"method": "r²SCAN+U", "program": "our DFT code", "energy_above_hull_meV_per_atom": 14, "magnetic_order": "ferrimagnetic", "kind_of_order_is_decided_in_this_method": false}, "notes_on_the_results": {"notes": ["The remaining notes are on the crystal's structure and ground state.", "The magnetic order is undecided, since the lowest states are too close to rank with confidence."]}, "run_times": {"this_property": ["Our DFT code, r²SCAN+U single point with density of states (36 atoms, 4×4×4 k-mesh, 8×8×8 k-mesh for the density of states, spin-polarised): 4.2 min on 16 vCPUs (AMD EPYC)."]}}